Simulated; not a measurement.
{"formula": "La2Pt2O7", "space_group": "Fd-3m", "property": "phonon spectrum", "method": {"name": "harmonic phonons by finite displacements in r²SCAN", "program": "The DFT code for the forces and phonopy 4.13 for the interpolation, with our own scripts for the force constants and sums", "known_error": "In our tests of r²SCAN on insulators without moments, the highest optical frequency at Γ, without any longitudinal shift, was typically 1.3% from the measured one (91 crystals) and the entropy at 298 K 1.2% (62), with nine in ten within about 6 and 4%, but one soft polar mode was 30% too low."}, "notes": ["The force constants are from frozen waves at 3 distinct wavevectors, on a superlattice that is at least 14 Å across.", "The LO–TO splitting is from Born charges and ε∞ found by perturbation theory with r²SCAN.", "The optical frequencies at Γ are without the shift of the longitudinal modes.", "The sums over the modes are given whether or not the crystal survives to each temperature, and leave out anharmonicity and thermal expansion.", "An instability between the calculated wavevectors could be missed, as could a weak one to a uniform strain.", "The Debye temperature is that of a Debye spectrum with the same mean frequency, and can lie far from the usual one, which rests on the sound waves.", "The dispersion's lines are in the reciprocal axes of the conventional cell, and run from Γ up to the wave that doubles the primitive cell. A point with * is interpolated, which is least sure for the lowest branches, and can make a real mode imaginary. At ζ = 0 the longitudinal modes have their shift for that direction.", "The values leave out spin–orbit coupling.", "The remaining notes are on the crystal's structure and ground state.", "In our tests on compounds of Rh, Ir, Pd, Pt or Au with oxygen or a halogen, the gap in r²SCAN was typically 30 to 50% narrower than HSE06's, which may itself be too wide."], "structure": {"origin_choice": 2, "cell": {"a": 10.541}, "sites": [["La", "16c", 0, 0, 0], ["Pt", "16d", 0.5, 0.5, 0.5], ["O", "8a", 0.125, 0.125, 0.125], ["O", "48f", 0.4188, 0.125, 0.125]], "relaxed_in": "r²SCAN", "starting_structure": "a calculated one from the Materials Project"}, "values": {"has_imaginary_modes": false, "highest_frequency_cm-1": 621, "optical_frequencies_at_gamma_cm-1": [59, 59, 59, 100, 100, 100, 105, 105, 144, 144, 144, 157, 157, 157, 196, 196, 196, 201, 201, 201, 228, 228, 228, 293, 297, 297, 297, 299, 299, 299, 318, 318, 318, 391, 391, 391, 419, 419, 434, 434, 434, 501, 502, 518, 518, 518, 534, 534, 537, 537, 537, 545, 545, 545, 560, 560, 560, 588, 588, 588, 613, 613, 613], "highest_longitudinal_frequency_at_gamma_cm-1": 614, "frequencies_at_zone_boundary_cm-1": {"L": [60, 61, 61, 74, 74, 106, 106, 115, 115, 134, 135, 135, 142, 144, 156, 156, 171, 171, 171, 178, 193, 193, 203, 210, 210, 257, 273, 287, 288, 288, 293, 309, 309, 309, 331, 331, 392, 392, 430, 430, 431, 435, 445, 445, 462, 464, 464, 500, 503, 503, 526, 547, 547, 560, 561, 561, 561, 587, 588, 588, 591, 591, 593, 612, 612, 619], "X": [68, 68, 86, 86, 88, 88, 107, 107, 135, 135, 137, 137, 152, 152, 156, 156, 156, 156, 167, 167, 199, 199, 206, 206, 222, 222, 279, 279, 290, 290, 295, 295, 310, 310, 336, 336, 395, 395, 432, 432, 442, 442, 453, 453, 459, 459, 459, 459, 483, 483, 542, 542, 550, 550, 570, 570, 584, 584, 589, 589, 591, 591, 607, 607, 616, 616]}, "dispersion_cm-1": {"(ζ, 0, 0)": {"ζ = 0": [0, 0, 0, 59, 59, 59, 100, 100, 105, 105, 114, 144, 144, 153, 157, 157, 157, 196, 196, 199, 201, 201, 201, 228, 228, 228, 293, 297, 297, 299, 299, 299, 308, 318, 318, 318, 391, 391, 417, 419, 419, 434, 434, 434, 501, 502, 518, 518, 518, 534, 534, 537, 537, 537, 545, 545, 560, 560, 560, 588, 588, 588, 613, 613, 613, 614], "ζ = 1/2*": [46, 46, 71, 71, 71, 88, 100, 112, 112, 119, 132, 135, 135, 147, 147, 159, 171, 185, 185, 188, 188, 198, 201, 218, 218, 245, 271, 294, 294, 297, 298, 305, 305, 307, 328, 328, 393, 393, 423, 425, 430, 434, 434, 434, 483, 490, 491, 491, 496, 508, 540, 540, 545, 548, 548, 565, 570, 570, 572, 591, 591, 591, 610, 611, 614, 614], "ζ = 1": [68, 68, 86, 86, 88, 88, 107, 107, 135, 135, 137, 137, 152, 152, 156, 156, 156, 156, 167, 167, 199, 199, 206, 206, 222, 222, 279, 279, 290, 290, 295, 295, 310, 310, 336, 336, 395, 395, 432, 432, 442, 442, 453, 453, 459, 459, 459, 459, 483, 483, 542, 542, 550, 550, 570, 570, 584, 584, 589, 589, 591, 591, 607, 607, 616, 616]}, "(ζ, ζ, 0)": {"ζ = 0": [0, 0, 0, 59, 59, 59, 100, 100, 105, 105, 114, 144, 144, 153, 157, 157, 157, 196, 196, 199, 201, 201, 201, 228, 228, 228, 293, 297, 297, 299, 299, 299, 308, 318, 318, 318, 391, 391, 417, 419, 419, 434, 434, 434, 501, 502, 518, 518, 518, 534, 534, 537, 537, 537, 545, 545, 560, 560, 560, 588, 588, 588, 613, 613, 613, 614], "ζ = 1/2*": [55, 66, 66, 76, 84, 99, 106, 108, 121, 121, 131, 137, 141, 146, 149, 162, 171, 179, 180, 184, 188, 188, 197, 212, 221, 256, 257, 287, 288, 291, 301, 306, 308, 308, 331, 332, 391, 400, 422, 426, 430, 433, 437, 453, 463, 471, 483, 484, 496, 501, 532, 549, 551, 556, 558, 562, 569, 575, 581, 589, 592, 594, 601, 608, 613, 620], "ζ = 1": [68, 68, 86, 86, 88, 88, 107, 107, 135, 135, 137, 137, 152, 152, 156, 156, 156, 156, 167, 167, 199, 199, 206, 206, 222, 222, 279, 279, 290, 290, 295, 295, 310, 310, 336, 336, 395, 395, 432, 432, 442, 442, 453, 453, 459, 459, 459, 459, 483, 483, 542, 542, 550, 550, 570, 570, 584, 584, 589, 589, 591, 591, 607, 607, 616, 616]}, "(ζ, ζ, ζ)": {"ζ = 0": [0, 0, 0, 59, 59, 59, 100, 100, 105, 105, 114, 144, 144, 153, 157, 157, 157, 196, 196, 199, 201, 201, 201, 228, 228, 228, 293, 297, 297, 299, 299, 299, 308, 318, 318, 318, 391, 391, 417, 419, 419, 434, 434, 434, 501, 502, 518, 518, 518, 534, 534, 537, 537, 537, 545, 545, 560, 560, 560, 588, 588, 588, 613, 613, 613, 614], "ζ = 1/4*": [37, 37, 60, 71, 71, 81, 105, 105, 107, 107, 136, 142, 142, 150, 153, 153, 160, 187, 187, 190, 195, 195, 201, 219, 219, 247, 276, 292, 292, 293, 304, 304, 310, 310, 326, 326, 391, 391, 418, 423, 423, 434, 434, 444, 477, 498, 500, 500, 510, 510, 525, 545, 545, 548, 554, 554, 561, 572, 572, 587, 592, 592, 604, 613, 613, 617], "ζ = 1/2": [60, 61, 61, 74, 74, 106, 106, 115, 115, 134, 135, 135, 142, 144, 156, 156, 171, 171, 171, 178, 193, 193, 203, 210, 210, 257, 273, 287, 288, 288, 293, 309, 309, 309, 331, 331, 392, 392, 430, 430, 431, 435, 445, 445, 462, 464, 464, 500, 503, 503, 526, 547, 547, 560, 561, 561, 561, 587, 588, 588, 591, 591, 593, 612, 612, 619]}}, "density_of_states": {"bin_width_cm-1": 40, "percent_of_modes": [0, 6, 7, 11, 10, 4, 3, 11, 3, 3, 7, 7, 5, 7, 12, 5]}, "mean_frequency_cm-1": 338, "mean_frequency_by_element_cm-1": {"La": 141, "Pt": 186, "O": 437}, "debye_temperature_of_the_mean_frequency_K": 648, "widest_gap_cm-1": 55, "branch_groups": [{"branches": 36, "range_cm-1": [0, 336], "kinetic_energy_percent": {"O": 37, "La": 32, "Pt": 31}}, {"branches": 2, "range_cm-1": [391, 404], "kinetic_energy_percent": {"O": 88, "La": 11}}, {"branches": 28, "range_cm-1": [417, 621], "kinetic_energy_percent": {"O": 96}}], "zero_point_energy_meV_per_atom": 62.8, "vibrational_free_energy_meV_per_atom": {"50 K": 63, "100 K": 61, "200 K": 51, "298 K": 33, "600 K": -58, "1000 K": -234}, "vibrational_entropy_J_per_K_mol_atoms": {"50 K": 1.6, "100 K": 5.5, "200 K": 13.7, "298 K": 20.7, "600 K": 35.9, "1000 K": 48.1}, "isochoric_heat_capacity_J_per_K_mol_atoms": {"50 K": 3.4, "100 K": 8.3, "200 K": 15.6, "298 K": 19.5, "600 K": 23.3, "1000 K": 24.3}, "isochoric_specific_heat_at_298_K_J_per_g_K": 0.275, "mean_on_site_force_constant_N_per_m": {"La": 217, "Pt": 550, "O": 198}, "rms_displacement_along_one_axis_at_298_K_Å": {"La": 0.074, "Pt": 0.05, "O": 0.076}, "rms_displacement_along_one_axis_at_0_K_Å": {"La": 0.033, "Pt": 0.025, "O": 0.054}}, "ground_state": {"method": "r²SCAN", "program": "dft", "energy_above_hull_meV_per_atom": 1, "magnetic_order": "none"}, "notes_on_the_results": {"notes": ["The zone's boundary is listed only where a wave doubles the cell. The softest mode there has 98% of its kinetic energy on La, and moves the atoms mostly across the wavevector. La moves furthest."]}, "run_times": {"this_property": ["r²SCAN single point (22 atoms, 128 k-points): 22 s on 4 vCPUs (AMD EPYC).", "r²SCAN single point, 19 runs: from 24 s (22 atoms, 128 k-points) to 62 s (44 atoms, 64 k-points) on 16 vCPUs (AMD EPYC), summing to 14 min.", "r²SCAN DFPT permittivity and Born charges with their ground state (22 atoms, 4×4×4 k-mesh, further k-points of its own for the field's response): 22 s on 16 vCPUs (AMD EPYC).", "phonopy, phonon spectrum and thermal properties from given force constants (22 atoms): 4 s on 4 vCPUs (AMD EPYC).", "phonopy, phonon density of states from given force constants (22 atoms): 3 s on 4 vCPUs (AMD EPYC).", "phonopy, phonon dispersion from given force constants (22 atoms): 2 s on 4 vCPUs (AMD EPYC).", "Together these used 3.9 vCPU-hours."]}}